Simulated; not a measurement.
{"property": "formation energy and charge levels of a defect in a 2D semiconductor or insulator", "host": "monolayer PdSe₂ (pentagonal)", "formula": "PdSe2", "defect": "Mo on a site of Pd", "symbol": "Mo_Pd", "series": ["Atoms on a site of Pd, in monolayer PdSe₂, with what is put in changing", "Monolayers with Mo on the site of a cation, with the host changing"], "method": "Plane-wave PAW DFT in our DFT code, on a free-standing monolayer that repeats only in its plane, with no symmetry and no vibrations. r²SCAN+rVV10 made 104 rough relaxations in a cell of 48 sites at one k-point, from different sites, remade bonds, random moves and net spins, and from the lowest neutral shapes among 120 relaxations in a learned potential. The search had no starts from the learned potential PET-MAD. In 3,051 other cases its starts gave a neutral form over 0.1 eV (4% of a typical gap) below the other first starts' in 1.0%, and such a form of another defect in 2.4%. That test covered only neutral states. r²SCAN+rVV10 relaxed the lowest few at each charge in the main cell of 72 sites at Γ, and HSE06, which has no dispersion here, relaxed the lowest few of those, and each charge's shape at the next. r²SCAN+rVV10 also tried HSE06's lowest. rev-vdW-DF2 relaxed only r²SCAN+rVV10's lowest, or failing that HSE06's. Each of these three functionals has its own lattice, which is held. Forces were brought under 0.025 eV/Å. The charges from −2 to +2 were tried. The screened hybrid is a single point on HSE06's structure. It is r²SCAN with a share of exact exchange that follows the sheet's calculated screening, from 7% at short range to 100% at long range. Spin–orbit coupling is only in the values that name it, which are single points with any moment along the normal. Each listed charge's lowest state in the main cell was tested by our DFT code's search for lower electronic states. A charged cell is corrected to a lone defect by our own form of the dielectric-slab correction (after Komsa and others, Phys. Rev. X 4, 031044), with r²SCAN+rVV10's static polarisabilities and the far atoms' potentials.", "lab_check_and_known_error": "This kind missed its lab check for levels, sites and ionisation energies, and passed it for the type of doping. The levels were measured by tunnelling in Mo and W dichalcogenides on substrates, while these sheets are free, and are themselves uncertain by 0.1 to 0.35 eV. With spin–orbit shifts added, HSE06's one-electron levels missed 21 measured depths by 0.30 eV on average (14% of the gap, against a mark of 10%), mostly by being shallower, and ordered 87% of clearly different pairs rightly. Its charge transition levels missed 12 by 0.29 eV (15%), the screened hybrid's by 0.27 (14%), and both ordered only 55% rightly. HSE06 had the measured type of doping in 24 of 26 cases, and the site, shape or spin in 10 of 14, some of them measured on thicker crystals, and two hosts' ionisation energies missed by 3% on average. Before doubtful measurements were set aside those were 25 of 29, 10 of 15 and, for three hosts, 6%. No formation energy was checked against a measurement. In r²SCAN+rVV10, and mostly in Mo and W dichalcogenides, a cell about twice as large moved formation energies and levels by 0.02 eV on average (under 1% of the mean energy or gap), though a shallow carrier's can move by 0.2. In that functional VASP repeated 49 formation energies to 0.02 eV on average (0.7% of their mean size), and 99 levels to under 0.01 eV (0.3% of the gap). In 59 cases from across this kind, a search with three times the starts found an HSE06 state that was over 0.1 eV lower (4% of a typical gap) at 10 of 195 charges, by up to 0.85 eV, though at none in a Mo or W dichalcogenide.", "definitions": "A defect counts as named while its guests stay near their sites and no other atom leaves its own by most of a bond. Other defects of the same atoms, such as swaps, weren't searched in full. Charge transition levels are thermodynamic, between the lowest shapes and spins found at each charge, and include the weakly screened energy of charging a sheet in vacuum. Of the band gaps, only the screened hybrid's and G₀W₀'s have that energy too, so a level just beyond another method's edge (a negative depth) can be inside a free sheet's gap. The screened hybrid's depths can be a few tenths of an eV too large, as its gap is mostly wider than G₀W₀'s and lacks spin–orbit coupling. A substrate or a dielectric would narrow the gap, and make donors and acceptors shallower. A carrier spreads over the cell if its mean weight on the outer half of the atoms is over 60% of that on all. A charge that is only such a carrier isn't counted, and a method that doesn't hold a charge has no value for its levels. A defect that is positive at mid-gap acts as a donor, and one that is negative as an acceptor, while a neutral one may still be a deep trap. There two charges are given where a level lies within 0.1 eV, and a neutral defect's spread carrier counts as given up. The screening length is 2π times the in-plane polarisability. One-electron levels are Kohn–Sham eigenvalues above that method's valence band, aligned by the far atoms with no charge correction. They're among the ten bands on either side of the last filled one, less those that spread over the cell. Without spin or spin–orbit coupling each holds two electrons. HSE06's solid reservoirs have r²SCAN+rVV10's cells, which are scaled to its own minimum unless they hold layers, chains or molecules. In a limit that is rich in one of the host's elements, the monolayer sets the other's, and no further compound is considered. A method in which the monolayer is unstable against its elements has no such limits. Heights count from the bent sheet, and nearest atoms are in Å from the defect's middle, with z along the normal. Moments are Hirshfeld's. A small v is a vacancy.", "notes": ["HSE06 suits metals poorly, so its formation energies that rest on metallic Pd are less sure, though the levels don't rest on that. In HSE06, r²SCAN+rVV10 and rev-vdW-DF2 that metal has a cohesion of about 3.0, 4.4 and 4.0 eV an atom.", "Mo_Pd(+1) is counted, in r²SCAN+rVV10 and the runs that start from it, with a net spin of 1 μB and another shape. There: One Mo lies 0.10 Å along the normal and 0.96 Å sideways from a site of Pd, with 5 Se at 2.30, 2.46 (×2), 2.67 and 2.92 Å and 1 Pd at 3.29 Å. Of the host's atoms, these have drawn apart: Se–Se from 2.39 to 3.52 Å. The sheet bends by 0.5 Å across the cell.", "Mo_Pd(-1) is counted, in r²SCAN+rVV10 and the runs that start from it, with a net spin of 1 μB and another shape. There: One Se lies 1.23 Å outwards and 0.46 Å sideways from a site of Se, with 1 Mo at 2.33 Å and 1 Pd at 2.50 Å. From it, that site's other neighbours are 1 Se at 3.69 Å. One Mo lies 0.58 Å inwards and 0.94 Å sideways from a site of Se, with 4 Se at 2.33, 2.36, 2.44 and 2.60 Å and 2 Pd at 3.17 and 3.20 Å. A site of Pd is empty, and around it Se–Se is 3.49 and 3.81 Å, against 3.34 and 3.55 Å in the perfect sheet. Those two sites are 2.45 Å apart. The sheet bends by 0.4 Å across the cell.", "In HSE06 the level to the charge +2 lies well inside the valence band, and isn't listed.", "In HSE06 the level to the charge -2 lies well inside the conduction band, and isn't listed.", "In HSE06 the charge -1 is stable over less than 0.15 eV, which is within the method's error."], "host_values": {"lattice_constants_Å": {"HSE06": [5.681, 5.846], "r²SCAN+rVV10": [5.642, 5.846], "rev-vdW-DF2": [5.678, 5.882]}, "bonds_in_HSE06_Å": {"Se–Se": [2.37], "Pd–Se": [2.43, 2.44]}, "band_gap_eV": {"HSE06": 2.21, "screened hybrid": 2.8, "r²SCAN+rVV10": 1.61, "rev-vdW-DF2": 1.39, "r²SCAN+rVV10 with spin–orbit coupling": 1.6, "G₀W₀ from r²SCAN, on HSE06's structure": 2.54}, "valence_band_from_the_vacuum_eV": {"HSE06": -5.97, "screened hybrid": -6.3, "r²SCAN+rVV10": -5.61, "rev-vdW-DF2": -5.6, "r²SCAN+rVV10 with spin–orbit coupling": -5.61}, "static_screening_length_in_r²SCAN+rVV10_Å": 28.5, "formation_energy_eV_per_formula_unit": {"HSE06": -1.3, "r²SCAN+rVV10": -0.51, "rev-vdW-DF2": -0.38}}, "formation_energy_when_neutral_eV": {"from bcc Mo and fcc Pd": {"HSE06": 1.95, "r²SCAN+rVV10": 1.9, "rev-vdW-DF2": 2.51}, "on the two limits": "They are lower bounds, since a guest's own compounds with the host's elements may form first, which can raise them by several eV.", "Se-rich, with Mo from bcc Mo": {"HSE06": 0.65, "r²SCAN+rVV10": 1.4, "rev-vdW-DF2": 2.13}, "Pd-rich, with Mo from bcc Mo": {"HSE06": 1.95, "r²SCAN+rVV10": 1.9, "rev-vdW-DF2": 2.51}}, "charge_with_the_Fermi_level_at_mid_gap": {"HSE06": "0", "screened hybrid": "0", "r²SCAN+rVV10": "0", "rev-vdW-DF2": "+1 or -1"}, "charges_stable_within_the_gap": {"HSE06": [0, -1], "screened hybrid": [1, 0, -1]}, "charge_transition_levels": [{"transition": "(+1/0)", "caution": "Some of these results are doubtful; see the notes after them.", "from_the_vacuum_eV": {"HSE06": -6.0, "screened hybrid": -5.96, "r²SCAN+rVV10": -5.5, "rev-vdW-DF2": -4.98, "r²SCAN+rVV10 with spin–orbit coupling": -5.49}, "above_the_valence_band_eV": {"HSE06": -0.02, "screened hybrid": 0.34, "r²SCAN+rVV10": 0.11, "rev-vdW-DF2": 0.62, "r²SCAN+rVV10 with spin–orbit coupling": 0.12}, "below_the_conduction_band_eV": {"HSE06": 2.23, "screened hybrid": 2.47, "r²SCAN+rVV10": 1.5, "rev-vdW-DF2": 0.77, "r²SCAN+rVV10 with spin–orbit coupling": 1.49}, "notes_on_the_results": {"caution": ["At the charge +1, r²SCAN+rVV10 has another shape or spin than HSE06, and rev-vdW-DF2 starts from that."]}}, {"transition": "(0/-1)", "caution": "Some of these results are doubtful; see the notes after them.", "from_the_vacuum_eV": {"HSE06": -3.79, "screened hybrid": -3.9, "r²SCAN+rVV10": -4.23, "rev-vdW-DF2": -4.9, "r²SCAN+rVV10 with spin–orbit coupling": -4.25}, "above_the_valence_band_eV": {"HSE06": 2.18, "screened hybrid": 2.4, "r²SCAN+rVV10": 1.38, "rev-vdW-DF2": 0.69, "r²SCAN+rVV10 with spin–orbit coupling": 1.36}, "below_the_conduction_band_eV": {"HSE06": 0.03, "screened hybrid": 0.4, "r²SCAN+rVV10": 0.23, "rev-vdW-DF2": 0.7, "r²SCAN+rVV10 with spin–orbit coupling": 0.24}, "notes_on_the_results": {"caution": ["At the charge -1, r²SCAN+rVV10 has another shape or spin than HSE06, and rev-vdW-DF2 starts from that."]}}], "agreement_of_the_methods": "HSE06, r²SCAN+rVV10 and rev-vdW-DF2 agree on the sign of the formation energy from the elements, and span 0.61 eV, or 24% of the largest. HSE06, screened hybrid, r²SCAN+rVV10 and rev-vdW-DF2 disagree on its charge at mid-gap, though a level lies close to there. From the vacuum, the 4 functionals' (+1/0) levels span 1.02 eV, or 46% of HSE06's gap. From the vacuum, the 4 functionals' (0/-1) levels span 1.11 eV, or 50% of HSE06's gap.", "states": [{"charge": 1, "method": "HSE06", "net_spin_μB": 3, "structure": "One Mo lies 0.37 Å along the normal and 0.43 Å sideways from a site of Pd, with 5 Se at 2.54, 2.57, 2.59, 2.62 and 2.83 Å. The sheet bends by 0.3 Å across the cell.", "largest_moments_μB": ["Mo 2.75"], "Bader_charges_e": ["Mo +1.13"], "one_electron_levels_in_the_gap_eV": {"HSE06": ["1.07: up, empty, 49% on Se, 38% on Mo, 13% on Pd", "2.01: up, empty, 57% on Se, 38% on Pd, 5% on Mo", "2.06: up, empty, 61% on Se, 38% on Pd", "1.51: down, empty, 48% on Se, 30% on Mo, 22% on Pd", "1.83: down, empty, 55% on Se, 26% on Mo, 19% on Pd", "2.01: down, empty, 57% on Se, 35% on Pd, 8% on Mo"], "r²SCAN+rVV10 with spin–orbit coupling": ["0.65: empty", "0.71: empty", "0.89 (×2): empty", "1.14: empty", "1.21: empty", "1.37 (×2): empty", "1.56 (×2): empty"]}, "charge_correction_eV": 0.68, "nearest_atoms": ["Mo 0.00 0.00 0.11", "Se -2.46 -0.62 0.50", "Se -0.90 2.39 0.69", "Se 1.85 0.90 -1.38", "Se 0.17 -2.27 -1.13", "Se 2.77 -0.55 0.26", "Se -3.84 0.85 -0.74", "Se -0.99 -3.55 0.50"], "next_states_found": [{"higher_by_eV": {"HSE06": 0.24}, "net_spin_μB": 1, "structure": "One Mo lies 0.12 Å along the normal and 0.95 Å sideways from a site of Pd, with 5 Se at 2.29, 2.46 (×2), 2.67 and 2.91 Å and 1 Pd at 3.32 Å. Of the host's atoms, these have drawn apart: Se–Se from 2.37 to 3.49 Å. The sheet bends by 0.6 Å across the cell."}]}, {"charge": 0, "method": "HSE06", "net_spin_μB": 4, "structure": "One Mo lies on a site of Pd, with 4 Se at 2.59 Å. The sheet bends by 0.2 Å across the cell.", "largest_moments_μB": ["Mo 3.44", "Se 0.05", "Se 0.05"], "Bader_charges_e": ["Mo +1.01"], "one_electron_levels_in_the_gap_eV": {"HSE06": ["0.07: up, filled, 62% on Se, 20% on Pd, 18% on Mo", "1.96: down, empty, 56% on Se, 27% on Pd, 17% on Mo"], "r²SCAN+rVV10 with spin–orbit coupling": ["0.09: filled", "1.30: empty", "1.54: empty"]}, "nearest_atoms": ["Mo 0.00 0.00 -0.01", "Se -0.59 2.34 0.92", "Se 0.59 -2.34 -0.95", "Se -2.28 -0.75 0.98", "Se 2.29 0.75 -1.00", "Se 3.44 -0.69 0.50", "Se -3.45 0.69 -0.52", "Se -0.58 -3.63 0.67", "Se 0.58 3.63 -0.69"], "next_states_found": [{"higher_by_eV": {"HSE06": 0.52}, "net_spin_μB": 2, "structure": "One Se lies 1.02 Å outwards and 0.58 Å sideways from a site of Se, with 1 Mo at 2.32 Å and 1 Pd at 2.47 Å. From it, that site's other neighbours are 1 Se at 3.50 Å. One Mo lies 0.06 Å along the normal and 0.77 Å sideways from a site of Pd, with 5 Se at 2.32, 2.56, 2.58, 2.72 and 2.76 Å. Those two sites are 2.44 Å apart. The sheet bends by 0.6 Å across the cell."}, {"higher_by_eV": {"HSE06": 0.69}, "net_spin_μB": 0, "structure": "One Mo lies 0.12 Å along the normal and 0.98 Å sideways from a site of Pd, with 5 Se at 2.31, 2.38, 2.48, 2.68 and 2.97 Å and 1 Pd at 3.27 Å. Of the host's atoms, these have drawn apart: Se–Se from 2.37 to 3.44 Å. The sheet bends by 0.6 Å across the cell."}]}, {"charge": -1, "method": "HSE06", "net_spin_μB": 3, "structure": "One Mo lies on a site of Pd, with 4 Se at 2.51 (×2) and 2.54 (×2) Å. The sheet bends by 0.2 Å across the cell.", "largest_moments_μB": ["Mo 2.92"], "Bader_charges_e": ["Mo +0.90"], "one_electron_levels_in_the_gap_eV": {"HSE06": ["0.03: up, filled, 60% on Mo, 32% on Se, 8% on Pd", "0.07: up, filled, 72% on Se, 27% on Pd", "0.15: up, filled, 65% on Mo, 27% on Se, 8% on Pd", "0.41: up, filled, 46% on Mo, 40% on Se, 13% on Pd", "0.52: up, filled, 45% on Se, 41% on Mo, 13% on Pd", "0.07: down, filled, 72% on Se, 27% on Pd", "1.52: down, filled, 53% on Se, 26% on Mo, 21% on Pd"], "r²SCAN+rVV10 with spin–orbit coupling": ["0.31: filled", "0.35: filled", "0.47: filled", "0.65: filled", "0.88: filled", "1.37: empty", "1.46: empty", "1.52 (×2): empty"]}, "charge_correction_eV": 0.64, "nearest_atoms": ["Mo 0.00 0.00 0.00", "Se -0.65 2.24 0.93", "Se 0.65 -2.24 -0.93", "Se -2.25 -0.80 0.87", "Se 2.25 0.80 -0.87", "Se 3.48 -0.68 0.54", "Se -3.48 0.69 -0.54", "Se 0.62 3.66 -0.55", "Se -0.62 -3.66 0.55"], "next_states_found": [{"higher_by_eV": {"HSE06": 0.12}, "net_spin_μB": 3, "structure": "One Se lies 1.02 Å outwards and 0.62 Å sideways from a site of Se, with 1 Mo at 2.42 Å and 1 Pd at 2.47 Å. From it, that site's other neighbours are 1 Se at 3.51 Å. One Mo lies 0.73 Å sideways from a site of Pd, with 5 Se at 2.42, 2.56, 2.62, 2.70 and 2.78 Å. Those two sites are 2.44 Å apart. The sheet bends by 0.5 Å across the cell."}, {"higher_by_eV": {"HSE06": 0.22}, "net_spin_μB": 1, "structure": "One Se lies 1.27 Å outwards and 0.43 Å sideways from a site of Se, with 1 Mo at 2.31 Å and 1 Pd at 2.51 Å. From it, that site's other neighbours are 1 Se at 3.69 Å. One Mo lies 0.57 Å inwards and 0.92 Å sideways from a site of Se, with 4 Se at 2.31, 2.38, 2.44 and 2.64 Å and 2 Pd at 3.15 and 3.25 Å. A site of Pd is empty, and around it Se–Se is 3.51 and 3.80 Å, against 3.33 and 3.55 Å in the perfect sheet. Those two sites are 2.44 Å apart. The sheet bends by 0.3 Å across the cell."}]}], "lowest_neutral_shapes_of_the_search": [{"method": "r²SCAN+rVV10, roughly, in the small cell", "above_the_lowest_eV": 0.0, "net_spin_μB": 4, "structure": "One Mo lies on a site of Pd, with 4 Se at 2.59 Å. The sheet bends by 0.3 Å across the cell."}, {"method": "r²SCAN+rVV10, roughly, in the small cell", "above_the_lowest_eV": 0.02, "net_spin_μB": 0, "structure": "One Mo lies 0.07 Å along the normal and 1.01 Å sideways from a site of Pd, with 5 Se at 2.32, 2.37, 2.47, 2.69 and 2.99 Å and 1 Pd at 3.24 Å. Of the host's atoms, these have drawn apart: Se–Se from 2.39 to 3.48 Å. The sheet bends by 0.4 Å across the cell."}, {"method": "r²SCAN+rVV10, roughly, in the small cell", "above_the_lowest_eV": 0.06, "net_spin_μB": 2, "structure": "One Se lies 1.04 Å outwards and 0.60 Å sideways from a site of Se, with 1 Mo at 2.33 Å and 1 Pd at 2.47 Å. From it, that site's other neighbours are 1 Se at 3.56 Å. One Mo lies 0.76 Å sideways from a site of Pd, with 5 Se at 2.33, 2.56 (×2), 2.71 and 2.73 Å. Those two sites are 2.45 Å apart. The sheet bends by 0.6 Å across the cell."}, {"method": "r²SCAN+rVV10, roughly, in the small cell", "above_the_lowest_eV": 0.07, "net_spin_μB": 0, "structure": "One Se lies 1.09 Å outwards and 0.38 Å sideways from a site of Se, with 1 Mo at 2.28 Å and 1 Pd at 2.46 Å. From it, that site's other neighbours are 1 Se at 3.59 Å. One Mo lies 0.17 Å along the normal and 1.32 Å sideways from a site of Pd, with 4 Se at 2.28, 2.35, 2.42 and 2.68 Å and 2 Pd at 3.13 and 3.39 Å. From it, that site's other neighbours are 1 Se at 3.71 Å. Those two sites are 2.44 Å apart. The sheet bends by 0.3 Å across the cell."}], "run_times": ["r²SCAN+rVV10 single point in our DFT code (48 atoms): 26 s on 4 vCPUs (AMD EPYC).", "r²SCAN+rVV10 rough relaxations of the search, up to eight in turn, in our DFT code, 23 runs (48 atoms): 183 to 2,816 s each on 4 vCPUs (AMD EPYC 9755).", "relaxations with a learned potential, and not DFT (48 atoms): 5 s on one shared H100.", "r²SCAN+rVV10 single point in our DFT code, 7 runs (72 atoms): 30 to 199 s each on 16 vCPUs (AMD EPYC, AMD EPYC 9755, Intel Xeon 6975P-C, Intel Xeon Platinum 8488C).", "r²SCAN+rVV10 relaxation in our DFT code, 18 runs (72 atoms): 173 to 521 s each on 16 vCPUs (AMD EPYC 9755, Intel Xeon 6975P-C).", "HSE06 single point in our DFT code (72 atoms): 16 s on one H200.", "HSE06 relaxation in our DFT code, 21 runs (72 atoms): 15 to 55 s each on one H100.", "HSE06 search for a lower electronic state in our DFT code, 6 runs (72 atoms): 27 to 41 s each on one H100.", "r²SCAN+rVV10 search for a lower electronic state in our DFT code, 9 runs (72 atoms): 221 to 1,335 s each on 16 vCPUs (AMD EPYC 9755, Intel Xeon 6975P-C).", "screened hybrid single point in our DFT code (72 atoms): 26 s on one H200.", "screened hybrid single point with a search for a lower electronic state in our DFT code, 5 runs (72 atoms): 66 to 106 s each on one H100.", "rev-vdW-DF2 single point in our DFT code (72 atoms): 23 s on 16 vCPUs (AMD EPYC).", "rev-vdW-DF2 relaxation with a search for a lower electronic state in our DFT code, 5 runs (72 atoms): 118 to 463 s each on 16 vCPUs (AMD EPYC 9755, Intel Xeon 6975P-C).", "r²SCAN+rVV10 spin–orbit single point in our DFT code (72 atoms): 11 s on one H200.", "r²SCAN+rVV10 spin–orbit single point with a search for a lower electronic state in our DFT code, 5 runs (72 atoms): 20 to 34 s each on one H100."]}